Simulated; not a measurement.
{"formula": "Zr5AsP4", "space_group": "Immm", "property": "Bader charges", "method": {"name": "r²SCAN, with Bader's analysis of the density", "program": "our DFT code", "known_error": "In our tests on over 100 crystals, our DFT code's and VASP's mean charges of an element differed by 0.01 e in the median, and by about 0.3 e at most, in perchlorates, where our DFT code's match a calculation with all the electrons."}, "notes": ["A Bader charge is not an oxidation state: in a salt it's usually smaller, and in an alloy it also counts how the atoms share the space.", "Our own script averages the atoms' charges, and gives any maximum of the density on a bond between two like atoms of a non-metal or metalloid to those atoms.", "Electrons between the atoms, as in an electride, count as an atom's unless the density has a maximum there."], "values": {"mean_charges_e": {"Zr": 1.74, "As": -1.6, "P": -1.77}, "mean_basin_volumes_Å3": {"Zr": 13.7, "As": 25.2, "P": 23.7}}, "structure": {"cell": {"a": 3.761, "b": 5.329, "c": 18.839}, "sites": [["Zr", "2a", 0, 0, 0], ["Zr", "4i", 0, 0, 0.1999], ["Zr", "4i", 0, 0, 0.3942], ["As", "2d", 0.5, 0, 0.5], ["P", "4j", 0.5, 0, 0.0999], ["P", "4j", 0.5, 0, 0.2982]], "relaxed_in": "r²SCAN", "starting_structure": "a calculated one from the Alexandria database"}, "ground_state": {"method": "r²SCAN", "program": "our DFT code", "energy_above_hull_meV_per_atom": 72, "magnetic_order": "none"}, "run_times": {"this_property": ["Our DFT code, r²SCAN single point with Bader charges (10 atoms, 480 k-points): 52 s on 4 vCPUs (Intel Xeon)."]}}